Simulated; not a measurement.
{"step": "CHOH* → COH* + H*", "face": "Ru(10-15)", "about": "Part of a network of reactions for the thermal atomic layer deposition of Ru on itself. The slab was cut from the crystal at rev-vdW-DF2's lattice (a = 2.711, c = 4.276 Å), and is 7.2 Å thick, with its lowest 50% of atoms held. It has narrow (0001) terraces, between steps of both close-packed sorts. In rev-vdW-DF2's tests of this slab with Cl, CO and an adatom, a finer k-mesh than the energies' moved an energy of adsorption by up to 0.01 eV (0.6%), a wider cell (where the site was the same) by 0.01 eV (0.6%), and more held layers by 0.13 eV (7.0%), where the percentages are of those energies' mean size.", "method": "Plane-wave PAW DFT in our DFT code. rev-vdW-DF2 made the structures and vibrations, from starts that learned potentials proposed, and r²SCAN+rVV10, optB88-vdW and RPBE are single points on those structures. optB88-vdW is close kin to rev-vdW-DF2, so their agreement shows little, and RPBE has no dispersion, so it binds large fragments too weakly. A star marks what is adsorbed. Each fragment is alone in its cell on a clean face, where a film that grows is crowded and rough. Energies are electronic, with no zero-point energy unless they say so. The slab is Ru80, with its lowest 40 atoms held, in a cell of 1.35 nm² by 22.5 Å, with a dipole correction. Its k-mesh is 2×2 shifted for structures and 3×3 for energies, which are extrapolated from a Gaussian smearing of 0.2 eV. Each energy had a search for lower electronic states. rev-vdW-DF2's also tested for a magnet, and the other methods have spin only where it found one. Wavenumbers are with the slab held still, so by the reduced mass the stretch of a bond to one of its atoms is too low, by up to about half where that atom is much the lighter. Reactants and products are each at their lowest found, and apart, from runs that aren't among those timed here. Atoms count as bonded within 1.22 times the sum of their covalent radii plus 0.1 Å, and hollows of different stacking aren't told apart.", "search": "The learned potential PET-MAD began 18 scans and 40 guesses with the bonds half made, and refined the lowest, which it also tried at 24 other places. Another learned potential climbed from 32 copies of the lowest tops. DFT tried 4 of the lowest paths, and a lower one may exist. Moves between sites and conformers are taken to be faster than the step. One calculator jumped between all these structures, which is the likely cause of any warning on its trajectory's energy.", "known_errors": ["Against 15 barriers of small molecules on Ru, Rh, Ir and NiAl, derived from measurements (three are those of functionals that match molecular beams, one of them RPBE), the mean absolute error was 0.41 eV (46% of the mean size) in rev-vdW-DF2, 0.50 (55%) in r²SCAN+rVV10, 0.35 (39%) in optB88-vdW and 0.16 (18%) in RPBE. On average rev-vdW-DF2 put the 7 from the gas 0.56 eV (77%) too low, the 5 splittings on the surface 0.29 eV (31%) too low and the 3 recombinations 0.28 eV (22%) too high. In rev-vdW-DF2, 29 differences between them of over 0.2 eV (0.87 on average) were 58% off, and 86% had the right sign. So rev-vdW-DF2 missed our pass mark (0.2 eV and 25%, with differences under 50% off and 85% right in sign). RPBE met it. Trends between faces are barely tested. No measured case had a halogen, a precursor or a large ligand, or was on Mo or a silicide.", "A random 162 steps were searched again on PET-MAD alone, about three times as hard and from another seed. In rev-vdW-DF2 its top was over 0.1 eV lower (about 14% of a typical barrier) in 24, and that much higher in 11. Only 10 of the lower ones were converged saddles that lead to the products, and those were at most 0.5 eV lower.", "As a test of the program alone, VASP made r²SCAN+rVV10 single points on the same structures for 1099 steps of smaller fragments without spin. Its barriers differed from our DFT code's by a mean 0.004 eV (0.6% of their mean size), and by at most 0.03."], "outcome": "The top is a saddle that was converged on DFT's forces, with a negative curvature along its mode. DFT relaxations from its two sides gave the structures before and after it. Those could stop at 0.05 eV/Å, so either may be a shelf and no true minimum.", "top_above_the_reactants_eV": {"rev-vdW-DF2": 0.34, "r²SCAN+rVV10": 0.32, "optB88-vdW": 0.41, "RPBE": 0.35, "range": "0.09 eV, 25% of their mean size (0.09 eV without RPBE)"}, "reaction_energy_eV": {"rev-vdW-DF2": -0.55, "r²SCAN+rVV10": -0.65, "optB88-vdW": -0.43, "RPBE": -0.35, "range": "0.30 eV, 61% of their mean size (0.22 eV without RPBE)", "signs": "agree"}, "rates": {"about": "By transition-state theory, at kT/h over the highest in free energy of the top and the two sides, with no tunnelling, diffusion or count of equivalent paths. Where two fragments meet, a constant is per site, and is to be multiplied by both coverages. The adsorbate's atoms vibrate harmonically on a rigid slab, with imaginary modes and those under 50 cm⁻¹ raised to that, which understates the entropy of what is loosely bound.", "°C": [200, 300, 400], "forward": {"rev-vdW-DF2_zero_point_change_to_the_top_eV": -0.11, "rev-vdW-DF2_prefactor_over_the_top_at_300_°C_per_s": "7.9e+12", "log10_rate_constant_per_s": {"rev-vdW-DF2": [10.4, 10.9, 11.2], "r²SCAN+rVV10": [10.6, 11.1, 11.4], "optB88-vdW": [9.6, 10.3, 10.7], "RPBE": [10.3, 10.8, 11.2], "range": [1.0, 0.8, 0.7], "range_without_RPBE": [1.0, 0.8, 0.7]}}, "backward": {"rev-vdW-DF2_zero_point_change_to_the_top_eV": 0.02, "rev-vdW-DF2_prefactor_over_the_top_at_300_°C_per_s": "7.6e+12", "log10_rate_constant_per_s": {"rev-vdW-DF2": [3.1, 4.8, 6.0], "r²SCAN+rVV10": [2.2, 4.1, 5.4], "optB88-vdW": [3.6, 5.2, 6.4], "RPBE": [5.2, 6.6, 7.5], "range": [3.0, 2.5, 2.1], "range_without_RPBE": [1.4, 1.1, 1.0]}}}, "in_rev-vdW-DF2": {"apart": {"CHOH*": "C to 2 Ru", "COH*": "C to 4 Ru", "H*": "H to 2 Ru"}, "along_the_path": {"before": {"eV_against_the_top_on_the_structures_mesh": -0.03, "parting_C1–H2_Å": 1.22, "bonded": "C to 2 Ru; H to 1 Ru"}, "top": {"eV_against_the_top_on_the_structures_mesh": 0.0, "parting_C1–H2_Å": 1.42, "bonded": "C to 2 Ru; H to 1 Ru"}, "after": {"eV_against_the_top_on_the_structures_mesh": -0.82, "parting_C1–H2_Å": 3.03, "bonded": "C to 3 Ru; H to 2 Ru"}}, "at_the_top": {"bonds_to_the_slab_Å": {"C1–Ru(s)": [1.98, 2.0], "H2–Ru(s)": [1.7]}, "own_bonds_Å": {"C1–O3": 1.35, "O3–H4": 0.98}, "bader_charge_e": -0.32, "bader_charges_e": {"C1": 0.21, "H2": -0.03, "O3": -1.07, "H4": 0.57}, "work_function_eV": {"clean": 4.87, "with_it": 4.79}, "d_band_centre_of_the_bonded_atoms_when_clean_eV": -1.32, "largest_move_of_a_slab_atom_Å": 0.09, "wavenumbers_cm-1": "498i 56 164 323 392 430 482 702 1148 1232 1817 3563", "structure_Å": "C1 0.00 0.00 1.19; H2 -0.71 -1.15 1.60; O3 0.74 0.17 2.30; H4 0.98 1.12 2.37; Ru(s) -0.82 1.31 -0.07; Ru(s) -0.53 -1.43 -0.07"}}, "run_times": ["a search for a fragment's poses with the learned potential PET-MAD (84 atoms): 149 s on 16 vCPUs (AMD EPYC).", "a search for a step's saddles with the learned potential PET-MAD (84 atoms): 558 s on 16 vCPUs (Intel Xeon).", "rev-vdW-DF2 search for a saddle and its ends in our DFT code, with the learned potential PET-MAD choosing the steps, 2 runs (84 atoms): 955 to 1,592 s each on 16 vCPUs (Intel Xeon).", "rev-vdW-DF2 relaxation of a slab in our DFT code (80 atoms): 45 s on 16 vCPUs (AMD EPYC).", "rev-vdW-DF2 single point on a slab in our DFT code, with a search for lower electronic states, 3 runs (80 to 84 atoms): 29 to 407 s each on 16 vCPUs (AMD EPYC).", "r²SCAN+rVV10 single point on a slab in our DFT code, with a search for lower electronic states, 2 runs (80 to 84 atoms): 156 to 182 s each on 16 vCPUs (AMD EPYC).", "optB88-vdW single point on a slab in our DFT code, with a search for lower electronic states, 2 runs (80 to 84 atoms): 54 to 184 s each on 16 vCPUs (AMD EPYC, Intel Xeon).", "RPBE single point on a slab in our DFT code, with a search for lower electronic states, 2 runs (80 to 84 atoms): 37 to 40 s each on 16 vCPUs (AMD EPYC).", "searches for saddles and their ends with a learned potential, and not DFT (84 atoms): 26 s on one shared H100.", "rev-vdW-DF2 force constants of an adsorbate by finite differences in our DFT code (84 atoms): 740 s on 16 vCPUs (Intel Xeon)."]}